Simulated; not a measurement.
{"formula": "Na2MgCo3O8", "space_group": "C2/m", "property": "magnetic ground state among collinear orders", "method": {"name": "r²SCAN+U (U = 2.3 eV on Co)", "program": "dft", "known_error": "On oxides and halides with a U in our tests, it told rightly whether a magnet has a net moment or is an antiferromagnet in 158 of 184, missed measured ordered moments by 0.3 μB on average, and gave an order to 10 of 11 that really have none. Its competing phases and elements may have used any of our builds. Put on one zero, their energies agreed within 0.13 meV per atom in nine of ten, but about one magnetic run in fifty ended in another state."}, "notes": ["The moments are spins alone, and a site's is that within a sphere whose radius is about 0.4 of its atom's shortest bond.", "A label such as Co1 counts that element's sites, in the structure's order.", "In our tests on oxides, the gap in r²SCAN with a U missed measured ones by 0.5 eV on average, and was about as often too wide as too narrow."], "caution": "Some of these results are doubtful; see the notes after them.", "structure": {"cell": {"a": 9.837, "b": 5.733, "c": 6.367, "beta": 121}, "sites": [["Na", "2a", 0, 0, 0], ["Na", "2b", 0, 0.5, 0], ["Mg", "2c", 0, 0, 0.5], ["Co", "2d", 0, 0.5, 0.5], ["Co", "4f", 0.25, 0.25, 0.5], ["O", "4i", 0.2373, 0, 0.6751], ["O", "4i", 0.2718, 0, 0.3183], ["O", "8j", 0.0294, 0.2666, 0.3203]], "relaxed_in": "r²SCAN+U (U = 2.3 eV on Co)", "starting_structure": "a calculated one, made by putting other elements into a structure from the Materials Project or the Crystallography Open Database and relaxing it with the learned potential PET-OMat"}, "values": {"magnetic_order": "ferrimagnetic", "kind_of_order_is_decided_in_this_method": false, "net_moment_μB_per_formula_unit": 1.0, "magnetisation_T": 0.076, "site_moments_μB": {"Co1": 1.01, "Co2": [1.0, -1.0], "O2": -0.06}, "list_of_orders": [{"order": "spins opposed in half of the Co1–Co2 pairs at 2.85 Å, all of the Co2–Co2 pairs at 2.87 Å, all at 4.92 Å, none at 5.69 Å and none at 5.73 Å", "energy_meV_per_magnetic_atom": -1.0}, {"order": "spins opposed in half of the Co1–Co2 pairs at 2.85 Å, all of the Co2–Co2 pairs at 2.87 Å, none at 4.92 Å, 2/3 at 5.69 Å and none at 5.73 Å", "energy_meV_per_magnetic_atom": -1.0}, {"order": "the ground state's order (spins opposed in half of the Co1–Co2 pairs at 2.85 Å, all of the Co2–Co2 pairs at 2.87 Å, all at 4.92 Å, 1/3 at 5.69 Å and none at 5.73 Å)", "energy_meV_per_magnetic_atom": -1.0}, {"order": "parallel spins", "energy_meV_per_magnetic_atom": 0}, {"order": "spins opposed in all of the Co1–Co2 pairs at 2.85 Å, none of the Co2–Co2 pairs at 2.87 Å, none at 4.92 Å, 1/3 at 5.69 Å and none at 5.73 Å", "energy_meV_per_magnetic_atom": 0.4}]}, "ground_state": {"method": "r²SCAN+U", "program": "dft", "energy_above_hull_meV_per_atom": 49}, "notes_on_the_results": {"notes": ["By their coarse meshes of k-points, the list's energies can be several meV off.", "The magnetic order is undecided, since the lowest states are too close to rank with confidence. One of them has opposed spins and no net moment, and the values are for another. Spins are opposed in half of the Co1–Co2 pairs at 2.85 Å and in all of the Co2–Co2 pairs at 2.87 Å.", "No state is clearly lower than this one, of those found from 16 collinear starts. The list's distances and energies, per Co, are from rougher runs with fewer k-points, on the structure relaxed from parallel spins. With the two compared states relaxed and with the full k-points, this state lies 1.1 meV per Co below parallel spins. The gap depends on the order: in r²SCAN+U and on the same k-points, another state, with opposed spins and no net moment, has a gap that is 0.15 eV wider. In the rougher runs, an opposed order at −0.8 meV per Co has a gap in r²SCAN+U that is 0.26 eV wider than parallel spins'. The list leaves out further states, from −1.0 up.", "The electrons with a U may settle in several states, and this is the lowest that a search found in this cell. A run that starts from free atoms' orbitals, with high parallel spins, ends instead in a metal with moments of 2.5 μB. That lies 66 meV per atom above the lowest state that a search of the orbitals finds, with both on a starting guess that a learned potential had relaxed and DFT hadn't."]}}